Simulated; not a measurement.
{"series": "Core levels of the products of the adsorption of C2H4 on Si(111)", "what_changes": "how the surface is ended", "about": "These values are gathered from the members' own records, and the series may have further members that aren't given here. A pair of members is compared in the methods that have both. The methods disagree on it if two put it in opposite orders, each by more than any stated margin, and it's otherwise too close to tell if one is within that margin. Signs are counted likewise. A percentage is null where the mean size is within the margin. Agreement between methods doesn't show that they're right.", "quantities": [{"quantity": "C 1s binding energy from the clean face's vacuum level, in eV", "methods_and_checks": ["Plane-wave PAW DFT in VASP 6.6.1, as the difference of total energies with and without a core hole, corrected on a surface for the hole's periodic images. Each functional takes the same structure, which r²SCAN+rVV10 in our DFT code relaxed, mostly from a learned potential's proposal. Each element's binding energies are tied to one measured line, so the functionals' agreement on their size shows little, and it's their changes between members that test them. The runs have a frozen core, and on our test molecules r²SCAN's 2p shifts of Al, Si, P and S were on average 6 to 7% larger than all-electron PySCF's, by up to 0.6 eV, and some metals' were off by as large a share or more. A small shift whose initial- and final-state parts nearly cancel can be off by a larger one. A member with unlike atoms of an element gives the sort that its note names. Unless the quantity names an element, that atom can be of another element from one member to the next, as the one that binds comes first. Outside metals each face has its own zero, its vacuum level, so a change of binding energy between faces includes that of their potentials, and spectra wouldn't show it as it stands. Members can differ in their site and coverage, and their own records have the known errors."], "members": [{"member": "Si(111), with one CH₃ on each top Si atom", "note": "1s of C in C2H4, bonded to 2 H and C, and to Si of the surface", "r²SCAN": 288.01, "HSE06": 288.04, "PBEsol": 288.08}, {"member": "Si(111), with one H on each top Si atom", "note": "1s of C in C2H5, bonded to 2 H and C, and to Si of the surface", "r²SCAN": 288.78, "HSE06": 288.8, "PBEsol": 288.84}], "agreement": {"margin": 0.1, "all methods": {"on_each_member's_sign": {"agree": 2, "disagree": 0}, "on_each_pair's_order": {"agree": 1, "disagree": 0}}, "HSE06 against r²SCAN": {"on_each_member's_sign": {"agree": 2, "disagree": 0}, "on_each_pair's_order": {"agree": 1, "disagree": 0}, "mean_difference": 0.025, "mean_absolute_difference_as_percent_of_the_mean_size": 0.0, "mean_absolute_difference_in_changes_between_members_as_percent_of_their_mean_size": 1.3}, "PBEsol against r²SCAN": {"on_each_member's_sign": {"agree": 2, "disagree": 0}, "on_each_pair's_order": {"agree": 1, "disagree": 0}, "mean_difference": 0.065, "mean_absolute_difference_as_percent_of_the_mean_size": 0.0, "mean_absolute_difference_in_changes_between_members_as_percent_of_their_mean_size": 1.3}}}, {"quantity": "shift from free C2H4's C bonded to 2 H and C, in eV", "methods_and_checks": ["Plane-wave PAW DFT in VASP 6.6.1, as the difference of total energies with and without a core hole, corrected on a surface for the hole's periodic images. Each functional takes the same structure, which r²SCAN+rVV10 in our DFT code relaxed, mostly from a learned potential's proposal. Each element's binding energies are tied to one measured line, so the functionals' agreement on their size shows little, and it's their changes between members that test them. The runs have a frozen core, and on our test molecules r²SCAN's 2p shifts of Al, Si, P and S were on average 6 to 7% larger than all-electron PySCF's, by up to 0.6 eV, and some metals' were off by as large a share or more. A small shift whose initial- and final-state parts nearly cancel can be off by a larger one. A member with unlike atoms of an element gives the sort that its note names. Unless the quantity names an element, that atom can be of another element from one member to the next, as the one that binds comes first. Outside metals each face has its own zero, its vacuum level, so a change of binding energy between faces includes that of their potentials, and spectra wouldn't show it as it stands. Members can differ in their site and coverage, and their own records have the known errors."], "members": [{"member": "Si(111), with one CH₃ on each top Si atom", "note": "1s of C in C2H4, bonded to 2 H and C, and to Si of the surface; counted from free C2H4's C bonded to 2 H and C", "r²SCAN": -2.82, "HSE06": -2.81, "PBEsol": -2.85}, {"member": "Si(111), with one H on each top Si atom", "note": "1s of C in C2H5, bonded to 2 H and C, and to Si of the surface; counted from free C2H4's C bonded to 2 H and C", "r²SCAN": -2.05, "HSE06": -2.05, "PBEsol": -2.09}], "agreement": {"margin": 0.1, "all methods": {"on_each_member's_sign": {"agree": 2, "disagree": 0}, "on_each_pair's_order": {"agree": 1, "disagree": 0}}, "HSE06 against r²SCAN": {"on_each_member's_sign": {"agree": 2, "disagree": 0}, "on_each_pair's_order": {"agree": 1, "disagree": 0}, "mean_difference": 0.005, "mean_absolute_difference_as_percent_of_the_mean_size": 0.2, "mean_absolute_difference_in_changes_between_members_as_percent_of_their_mean_size": 1.3}, "PBEsol against r²SCAN": {"on_each_member's_sign": {"agree": 2, "disagree": 0}, "on_each_pair's_order": {"agree": 1, "disagree": 0}, "mean_difference": -0.035, "mean_absolute_difference_as_percent_of_the_mean_size": 1.4, "mean_absolute_difference_in_changes_between_members_as_percent_of_their_mean_size": 1.3}}}, {"quantity": "shift from the substrate's own line, of a surface atom that the species has changed, in eV", "methods_and_checks": ["Plane-wave PAW DFT in VASP 6.6.1, as the difference of total energies with and without a core hole, corrected on a surface for the hole's periodic images. Each functional takes the same structure, which r²SCAN+rVV10 in our DFT code relaxed, mostly from a learned potential's proposal. Each element's binding energies are tied to one measured line, so the functionals' agreement on their size shows little, and it's their changes between members that test them. The runs have a frozen core, and on our test molecules r²SCAN's 2p shifts of Al, Si, P and S were on average 6 to 7% larger than all-electron PySCF's, by up to 0.6 eV, and some metals' were off by as large a share or more. A small shift whose initial- and final-state parts nearly cancel can be off by a larger one. A member with unlike atoms of an element gives the sort that its note names. Unless the quantity names an element, that atom can be of another element from one member to the next, as the one that binds comes first. Outside metals each face has its own zero, its vacuum level, so a change of binding energy between faces includes that of their potentials, and spectra wouldn't show it as it stands. Members can differ in their site and coverage, and their own records have the known errors."], "members": [{"member": "Si(111), with one CH₃ on each top Si atom", "note": "2p3/2 of surface Si bonded to 3 Si, and to C of the species", "r²SCAN": 0.24, "HSE06": 0.23, "PBEsol": 0.2}, {"member": "Si(111), with one H on each top Si atom", "note": "2p3/2 of surface Si bonded to 3 Si, and to C of the species", "r²SCAN": 0.11, "HSE06": 0.11, "PBEsol": 0.09}], "agreement": {"margin": 0.1, "all methods": {"on_each_member's_sign": {"agree": 1, "disagree": 0, "too_close_to_tell": 1}, "on_each_pair's_order": {"agree": 1, "disagree": 0}}, "HSE06 against r²SCAN": {"on_each_member's_sign": {"agree": 2, "disagree": 0}, "on_each_pair's_order": {"agree": 1, "disagree": 0}, "mean_difference": -0.005, "mean_absolute_difference_as_percent_of_the_mean_size": 2.9, "mean_absolute_difference_in_changes_between_members_as_percent_of_their_mean_size": 7.7}, "PBEsol against r²SCAN": {"on_each_member's_sign": {"agree": 1, "disagree": 0, "too_close_to_tell": 1}, "on_each_pair's_order": {"agree": 1, "disagree": 0}, "mean_difference": -0.03, "mean_absolute_difference_as_percent_of_the_mean_size": 17.1, "mean_absolute_difference_in_changes_between_members_as_percent_of_their_mean_size": 15.4}}}]}